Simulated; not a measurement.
{"formula": "HgZn(AsO4)(OH)", "space_group": "Pnma", "property": "orbital make-up of the electronic states", "method": {"name": "r²SCAN, with Löwdin's projections of the states", "program": "our DFT code", "known_error": "In our tests on 61 crystals, our DFT code and VASP agreed within 0.05 eV on a centre and 1 point on a share nine times in ten, but another choice of orbitals often changes a share by 10 to 60% of itself, and typically moves a centre by 0.1 eV, or by 0.3 for an early metal's d and 0.7 for a metal's p."}, "notes": ["Our DFT code projects the states on free atoms' orbitals, made orthogonal by Löwdin's method, and our own script averages over energy, so counts and shares are approximate.", "A shell's centre is the mean energy of the middle 80% of its filled states, over all its element's atoms, and its marks are the means around their 10% and 90% points. Its count includes its share of the bonds, so a formally empty shell has one too.", "What a shell has below the lowest energy that is counted, as in the 2s bands of N, O and F, is left out, so its count can be short.", "In our tests against measurement (in arXiv:1505.05245 and arXiv:2007.11150), r²SCAN put the d states of Zn and Cd 1.6 to 3.2 eV too high.", "The shares of the highest filled and the lowest empty state are means over any states that are degenerate with them. Those within 0.3 eV can differ, since a flatter band nearby can outweigh that state.", "These states are calculated without spin–orbit coupling, which would split Hg 5d.", "The remaining notes are on the crystal's structure and ground state.", "The gap of an oxide of Zn, Cd, In or tetravalent Sn in r²SCAN is often half the real one."], "caution": "Some of these results are doubtful; see the notes after them.", "values": {"filled_shells": {"Hg 5d": {"electrons_per_atom": 9.8, "centre_eV": -4.81, "lower_mark_eV": -6.3, "upper_mark_eV": -2.7}, "Zn 3d": {"electrons_per_atom": 9.9, "centre_eV": -3.87, "lower_mark_eV": -5.2, "upper_mark_eV": -1.8}, "H 1s": {"electrons_per_atom": 0.3, "centre_eV": -6.63, "lower_mark_eV": -7.8, "upper_mark_eV": -3.1}, "As 4s": {"electrons_per_atom": 0.5, "centre_eV": -8.68, "lower_mark_eV": -9.0, "upper_mark_eV": -6.1}, "As 4p": {"electrons_per_atom": 1.2, "centre_eV": -4.7, "lower_mark_eV": -6.2, "upper_mark_eV": -2.3}, "O 2p": {"electrons_per_atom": 5.1, "centre_eV": -2.86, "lower_mark_eV": -6.6, "upper_mark_eV": -0.5}}, "shares_within_0.3_eV_of_the_valence_band_top_percent": {"O 2p": 78, "Zn 3d": 12, "Hg 5d": 7, "the rest": 3}, "shares_within_0.3_eV_of_the_conduction_band_bottom_percent": {"O 2p": 20, "As 4s": 8, "Hg 5d": 6, "H 1s": 3, "As 4p": 1, "the rest": 62}, "shares_of_the_highest_filled_state_percent": {"O 2p": 81, "Zn 3d": 17, "Hg 5d": 1, "the rest": 1}, "shares_of_the_lowest_empty_state_percent": {"O 2p": 18, "As 4s": 8, "Hg 5d": 7, "H 1s": 4, "the rest": 63}}, "structure": {"cell": {"a": 7.713, "b": 6.267, "c": 8.679}, "sites": [["Hg", "4c", 0.1075, 0.25, 0.3302], ["Zn", "4a", 0, 0, 0], ["H", "4c", 0.2583, 0.25, 0.0519], ["As", "4c", 0.15, 0.25, 0.6858], ["O", "4c", 0.1386, 0.25, 0.0874], ["O", "4c", 0.3351, 0.25, 0.5788], ["O", "4c", 0.4888, 0.25, 0.9517], ["O", "8d", 0.136, 0.024, 0.7913]], "relaxed_in": "r²SCAN", "starting_structure": "a measured one from the Crystallography Open Database"}, "ground_state": {"method": "r²SCAN", "program": "our DFT code", "energy_above_hull_meV_per_atom": 0, "magnetic_order": "none"}, "notes_on_the_results": {"notes": ["Energies are from the valence-band top, and states are counted down to −12 eV, or −17 for Hg 5d, Zn 3d and As 4s. A shell may have gaps between its marks, so its centre is a mean and needn't be a level. Weight in a distant band can pull a mark far out, and the centre too.", "The rest of the states lies in shells that aren't named, such as most elements' outer s, or in no orbital, as between the atoms. At the conduction-band bottom it is so large that the named shells are a poor description. Most metals' empty p shells aren't projected on, so their neighbours' counts and shares take in part of that weight."]}, "run_times": {"this_property": ["Our DFT code, r²SCAN single point with density of states (36 atoms, 48 k-points, 504-point k-mesh for the density of states): 59 s on 16 vCPUs (AMD EPYC)."]}}